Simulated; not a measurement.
{"formula": "Hf4Fe2Sn5", "space_group": "P2/m", "property": "magnetic moments under pressure", "method": {"name": "r²SCAN, from cells of slightly less and more volume with the shape and atoms relaxed, at 0 K", "program": "dft", "known_error": "In our tests of r²SCAN on three strongly magnetic metals, the net moment's fall with pressure was within 12% of the measured one in two of them, but three times too small in YFe₂, and in 29 crystals whose d ln m/d ln V was 1 or more, another meta-GGA found no magnetic order in half, and typically differed by a factor of two in the rest."}, "notes": ["The values leave out spin–orbit coupling.", "The remaining notes are on the crystal's structure and ground state.", "r²SCAN puts the magnetic metals Cr, Fe and Co too low in energy beside many of their compounds, so one that has been made can seem unstable, most of all where that element is among its competing phases.", "r²SCAN can give a metal moments that are too large, or that the real one lacks, and can choose the wrong order."], "caution": "The crystal's structure or ground state is in some doubt; see the notes after the results.", "structure": {"cell": {"a": 7.421, "b": 3.284, "c": 9.171, "beta": 92.77}, "sites": [["Hf", "2m", 0.3028, 0, 0.1504], ["Hf", "2m", 0.2983, 0, 0.5641], ["Fe", "2n", 0.4187, 0.5, 0.3617], ["Sn", "1b", 0, 0.5, 0], ["Sn", "2n", 0.0465, 0.5, 0.3368], ["Sn", "2n", 0.3569, 0.5, 0.8563]], "relaxed_in": "r²SCAN", "starting_structure": "a calculated one from the Alexandria database"}, "values": {"log_moment_slope_with_log_volume": 2.3, "hydrostatic_bulk_modulus_GPa": 100}, "ground_state": {"method": "r²SCAN", "program": "dft", "energy_above_hull_meV_per_atom": 103, "magnetic_order": "antiferromagnetic"}, "notes_on_the_results": {"notes": ["With 2% less and more volume (steps of 0.02 in ln V), and the shape and atoms relaxed, in the same magnetic order, the pressure changes by +2.11 and −1.91 GPa, which is a bulk modulus of 100 GPa. Each 1% of volume changes a by 0.35%, b by 0.34% and c by 0.31%, and the angles too.", "The integral of the spin density's size, which is 0.39 μB per atom, changes by −4.61% when squeezed and by +4.61% when stretched, so d ln m/d ln V is 2.30.", "The remaining notes are on the crystal's structure and ground state.", "Against the structure on which the magnetic orders were first compared, the lowest one's relaxation strains the crystal by up to 1.0% and shifts atoms by up to 0.05 Å."]}, "run_times": {"this_property": ["r²SCAN relaxation in a fixed cell, 7 runs (11 atoms, 400 k-points, spin-polarised): from 79 s (2 steps) to 3.3 min (3 steps) on 16 vCPUs, summing to 15 min."]}}